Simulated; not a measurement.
{"material": "P6/mmm YGa₂(0001) on P6₃/mmc C(0001)", "family": "joints between two conductors", "design": {"substrate": "C P6_3/mmc", "film": "YGa2", "fit": 1}, "method": "One abrupt interface between two stoichiometric slabs in vacuum, at 0 K, with the film strained to the substrate. Indices are on the axes of each space group's standard setting. Each crystal was relaxed beforehand in r²SCAN+rVV10 in VASP. The learned potential PET-MAD ranked its faces and endings, and with D3 chose the arrangement, and but for magnetic metals and some other magnets set the film's thinning and inner displacements and each slab's far face, which DFT holds as they are. r²SCAN+rVV10 in our DFT code (PAW, 480 eV, dipole correction) relaxed up to 6 Å on each side of the interface, and the same atoms of each slab alone, for up to three pairs of endings. The values are those of the pair with the highest work of separation less the cost of its two cuts, which is the potential's less what the bare slabs gain in DFT.", "check_against_measurements": {"summary": "The works were compared with published values for 30 pairs. The 6 pairs of solid elements, whose values rest on estimated surface energies, were 0.27 J/m² off (root mean square), but the 24 of a metal on a carbide, nitride or boride, mostly measured as liquid drops and then raised by 28% (the median by which the solid metals' calculated surface energies exceed their liquids' measured surface tensions), were 1.3 J/m² too high on average, and their differences hardly beat predicting none (1.15 against 1.26 J/m²). The work functions of 41 faces, nearly all of elements, were 0.31 eV off, and 0.11 eV too low on average. Works between other compounds, and the distance, are unchecked. About a fifth of the library was added after this comparison: most of its magnets, ordered alloys and semimetals, every crystal of over 24 atoms, and those with Pr, Nd or a noble gas.", "properties": {"work of separation": {"bar": "missed, with an error in a change of 1.18 J/m², against a bar of 0.45 and 1.44 for predicting no change", "least_change_taken_as_resolved": "1.45 J/m²"}, "contact potential": {"bar": "missed, with an error in a change of 0.41 eV, against a bar of 0.30 and 0.82 for predicting no change", "least_change_taken_as_resolved": "0.45 eV"}}}, "warnings": ["Nothing tests how far the two crystals would react in time, or whether this interface could be grown. Other faces, endings or oxygen contents can give very different values."], "caution": "Some of these results are doubtful; see the notes after them.", "substrate": {"formula": "C", "space_group": "P6_3/mmc", "lattice_lengths_A": [2.456, 2.456, 6.64], "face": "(0001)", "cells_in_the_ending": 1, "outer_planes_before_relaxing": "C₂, C₂ at 3.3 Å", "bare_work_function_eV": 4.29}, "film": {"formula": "YGa2", "space_group": "P6/mmm", "lattice_lengths_A": [4.164, 4.164, 4.111], "face": "(0001)", "cells_in_the_ending": 1, "outer_planes_before_relaxing": "Y, Ga₂ at 2.1 Å", "on_the_relaxed_bare_face": "each element's outermost atom lies at a depth of 0.0 Å for Y and 1.7 Å for Ga", "note": "The lattice lengths are the unstrained crystal's, and the bare levels the strained film's.", "bare_work_function_eV": 3.44}, "fit": "1 cell of YGa₂(0001) on 3 of C(0001), with [2-1-10] along [1-100], in 15.7 Å² and 33 atoms; the film is strained by +2.2% and +2.2% in the plane and −2.7% along its normal", "values": {"work_of_separation_J_per_m2": 1.93, "shortest_distance_across_A": 2.65, "contact_potential_eV": -0.85}, "standard_errors": {"contact_potential_eV": 0.12}, "definitions": {"work_of_separation_J_per_m2": "The energy to part the interface into two relaxed slabs, with the film still strained.", "shortest_distance_across_A": "The shortest distance between an atom of the substrate and one of the film.", "contact_potential_eV": "The film's work function less the substrate's, on the bare faces that join.", "standard_errors": "Rough allowances for tied endings, a field in a slab, charge in r²SCAN's bands or a semimetal's gap on the k-mesh. They aren't statistical, and leave out the method's own error."}, "search": ["the learned potential PET-MAD, with D3's dispersion, relaxed 32 placings of 2 pairs of endings, and has a work of separation of 1.22 J/m² for this one", "C ends, before relaxing and in one cell of its face, in C₂, C₂ at 3.3 Å", "YGa₂ ends, before relaxing and in one cell of its face, in Y, Ga₂ at 2.1 Å"], "other_endings": ["in the same DFT with YGa₂ ending in Ga₂, Y at 2.1 Å, which ranks 1.54 J/m² behind: contact potential −0.15 eV and work of separation 0.39 J/m², with a bare work function of 4.13 eV for YGa₂ and Ga–C nearest across (its joined cell's furthest atom, of Ga, moved 0.41 Å)"], "bonding": "shortest distance across 2.65 Å (Y–C, the film's atom first); contacts within 1.17 times their covalent radii and 0.7 Å of both atoms' shortest: Y–C 38.3 per nm² at 2.65–2.67 Å", "structure": {"cell_A": [[0.0, 4.254, 0.0], [-3.684, -2.127, 0.0], [0.0, 0.0, 35.84]], "symbols": "C C C C C C C C C C C C C C C C C C C C C C C C Ga Ga Y Ga Ga Y Ga Ga Y", "substrate_atoms": 24, "positions_from_the_learned_potential_A": [[-2.48, -0.0, 6.81], [-2.48, 1.41, 6.81], [-2.46, -0.0, 10.31], [-1.23, 0.71, 10.32], [-2.4, 0.03, 13.8], [-2.4, 1.44, 13.8], [-2.33, 0.04, 17.21], [-1.11, 0.74, 17.21], [-0.02, -0.0, 6.81], [-0.02, 1.41, 6.81], [-0.01, -0.0, 10.31], [-2.46, -1.42, 10.32], [-3.62, 2.15, 13.8], [-3.62, -0.68, 13.8], [-3.56, 2.16, 17.21], [-2.33, 2.86, 17.21], [-1.25, 2.12, 6.81], [-1.25, -0.71, 6.81], [-1.23, 2.12, 10.31], [-0.01, 2.83, 10.32], [-1.17, 2.15, 13.8], [-1.17, 3.57, 13.8], [-1.11, 2.16, 17.21], [-3.56, 0.74, 17.21], [-1.11, 3.58, 29.03], [-3.56, -0.67, 29.02], [-2.33, 1.46, 27.29], [-1.1, 3.59, 25.28], [-3.56, -0.67, 25.29], [-2.33, 1.46, 23.35], [-1.11, 3.58, 21.12], [-3.56, -0.67, 21.59], [-2.34, 1.46, 19.5]], "relaxed_positions_A": [[-2.48, -0.0, 6.81], [-2.48, 1.41, 6.81], [-2.46, -0.0, 10.31], [-1.23, 0.71, 10.32], [-2.48, 0.03, 13.66], [-2.47, 1.45, 13.66], [-2.48, 0.1, 16.97], [-1.25, 0.8, 16.96], [-0.02, -0.0, 6.81], [-0.02, 1.41, 6.81], [-0.01, -0.0, 10.31], [-2.46, -1.42, 10.32], [-3.7, 2.16, 13.66], [-3.71, -0.68, 13.66], [-3.71, 2.22, 16.96], [-2.48, 2.93, 16.97], [-1.25, 2.12, 6.81], [-1.25, -0.71, 6.81], [-1.23, 2.12, 10.31], [-0.01, 2.83, 10.32], [-1.25, 2.16, 13.66], [-1.25, 3.58, 13.66], [-1.25, 2.22, 16.97], [-3.71, 0.81, 16.97], [-1.23, 3.64, 28.85], [-3.69, -0.62, 28.84], [-2.46, 1.51, 27.11], [-1.23, 3.64, 25.1], [-3.69, -0.61, 25.11], [-2.46, 1.51, 23.17], [-1.24, 3.64, 21.17], [-3.7, -0.62, 21.1], [-2.47, 1.51, 19.21]], "largest_force_eV_per_A": 0.134}, "notes_on_the_results": {"warnings": ["C has few states at its Fermi level, which its faces, strain or doping can therefore move, and it's calculated without spin–orbit coupling. On this k-mesh its slab shows a gap of 0.25 eV, within which that level is unsure, and the standard errors allow half of it."]}, "run_times": ["structure search with the learned potential PET-MAD and D3 (33 atoms): 110 s on 16 vCPUs (AMD EPYC).", "r²SCAN+rVV10 relaxation of a slab in our DFT code, 3 runs (24 to 33 atoms): 33 to 93 s each on 16 vCPUs (AMD EPYC).", "r²SCAN+rVV10 single point of a slab in our DFT code, 3 runs (24 to 33 atoms): 42 to 134 s each on 16 vCPUs (AMD EPYC, Intel Xeon).", "r²SCAN+rVV10 relaxation of a slab in our DFT code, 2 runs (9 atoms): 47 to 50 s each on 16 vCPUs (AMD EPYC).", "r²SCAN+rVV10 single point of a slab in our DFT code, 2 runs (9 atoms): 65 to 74 s each on 16 vCPUs (AMD EPYC)."]}